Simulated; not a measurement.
{"formula": "Ba3In2WO9", "space_group": "Immm", "property": "relaxed structure and formation energy", "method": {"name": "r²SCAN", "program": "dft", "known_error": "On oxides and halides in our tests, it missed measured formation enthalpies by 0.07 eV per atom and volumes by 1% on average. Its competing phases and elements may have used any of our builds. Put on one zero, their energies agreed within 0.13 meV per atom in nine of ten, but about one magnetic run in fifty ended in another state."}, "notes": ["A learned potential took the relaxation's first steps, and DFT finished it. No distortion of lower symmetry was looked for, except any that an order of spins or orbitals brings, so the crystal may be unstable against one.", "The values with spin–orbit coupling rest on a further run, with no atom moved. All the others leave it out.", "The hull is built from a list of measured and predicted phases of these elements, in the same method. Most of those were relaxed by a learned potential and then loosely by DFT, which in a few left the potential's cell as it was.", "In our tests the cohesive energies of 22 transition metals missed by 0.4 eV per atom on average, and a compound carries its elements' errors in proportion.", "A label such as Ba1 counts that element's sites, in the structure's order.", "The formation energy is relative to bcc Ba, tetragonal In, bcc W and O₂ molecules.", "The relaxed crystal is itself among the listed phases, one from the Materials Project.", "The gap in r²SCAN is typically 20 to 30% too narrow, by our tests."], "caution": "Some of these results are doubtful; see the notes after them.", "values": {"formation_energy_eV_per_atom": -2.616, "energy_above_hull_meV_per_atom": 0, "cohesive_energy_eV_per_atom": 5.58, "band_gap_eV": 2.85, "gap_is_direct": false, "least_direct_gap_eV": 2.89, "density_g_per_cm3": 7.42, "volume_Å3_per_atom": 14.47, "magnetic_order": "none", "formation_energy_with_spin_orbit_eV_per_atom": -2.611, "band_gap_with_spin_orbit_eV": 2.8, "least_direct_gap_with_spin_orbit_eV": 2.85, "dimensions_of_bonding": 3, "is_polar": false, "nearest_neighbours_Å": {"W–O": 1.91, "In–O": 2.02, "Ba–O": 2.82}, "neighbours": {"Ba1": "12 O (4 at 2.89, 2 at 2.95 and 6 at 3.05 Å) [BaO₁₂ cuboctahedron]", "Ba2": "12 O at 2.82 to 3.03 Å [BaO₁₂ cuboctahedron]", "In1": "6 O (4 at 2.13 and 2 at 2.15 Å) [InO₆ octahedron]", "In2 and In3": "6 O at 2.02 to 2.26 Å", "W": "6 O (2 at 1.91, 2 at 1.92 and 2 at 1.95 Å) [WO₆ octahedron]", "O1 and O3": "2 In at 2.02 to 2.15 Å (179 to 180° apart) and 4 Ba at 2.82 to 2.95 Å", "O2, O4 and O5": "1 W at 1.91 to 1.95 Å, 1 In at 2.18 to 2.26 Å (W–O–In 177 to 180°) and 4 Ba at 2.95 to 3.05 Å"}, "shortest_distances_of_other_pairs_Å": {"Ba–In": 3.5, "Ba–W": 3.64, "Ba–Ba": 3.9}, "lowest_mixture_of_other_formulas": [{"formula": "Ba2WO5", "space_group": "Pnma", "share_of_atoms": 0.533, "formation_energy_eV_per_atom": -2.951, "structure_is_from": "the Materials Project"}, {"formula": "BaIn2O4", "space_group": "P2_1/m", "share_of_atoms": 0.467, "formation_energy_eV_per_atom": -2.17, "structure_is_from": "OQMD"}], "energy_above_that_mixture_meV_per_atom": -30}, "structure": {"cell": {"a": 5.891, "b": 8.334, "c": 17.685}, "sites": [["Ba", "4g", 0, 0.234, 0], ["Ba", "8l", 0, 0.2586, 0.3383], ["In", "2b", 0, 0.5, 0.5], ["In", "2c", 0.5, 0.5, 0], ["In", "4i", 0, 0, 0.1701], ["W", "4j", 0.5, 0, 0.3332], ["O", "4h", 0, 0.2424, 0.5], ["O", "8l", 0, 0.2694, 0.1714], ["O", "8m", 0.2495, 0, 0.0872], ["O", "8m", 0.2636, 0, 0.2563], ["O", "8m", 0.2713, 0, 0.4095]], "relaxed_in": "r²SCAN", "before_relaxation": {"source": "a calculated one from the Materials Project", "space_group": "Immm", "cell": {"a": 5.975, "b": 8.459, "c": 17.951}, "sites": [["Ba", "4g", 0, 0.2343, 0], ["Ba", "8l", 0, 0.2587, 0.3389], ["In", "2b", 0, 0.5, 0.5], ["In", "2c", 0.5, 0.5, 0], ["In", "4i", 0, 0, 0.1693], ["W", "4j", 0.5, 0, 0.3325], ["O", "4h", 0, 0.2415, 0.5], ["O", "8l", 0, 0.2682, 0.1703], ["O", "8m", 0.2507, 0, 0.087], ["O", "8m", 0.2633, 0, 0.2554], ["O", "8m", 0.2698, 0, 0.4092]]}}, "notes_on_the_results": {"notes": ["Through its 12 O, Ba1 shares faces with 6 Ba, 6 In and 2 W, and corners with 12 Ba. Through its 12 O, Ba2 shares faces with 6 Ba, 5 In and 3 W, and corners with 12 Ba. Through its 6 O, In1 shares faces with 8 Ba, and corners with 6 In (In–O–In 179 to 180°). Through their 6 O, In2 and In3 each share faces with 8 Ba, and corners with 2 In (In–O–In 179 to 180°) and 4 W. Through its 6 O, W shares faces with 8 Ba, and corners with 6 In.", "Learned potentials relaxed some other structures of this formula and put them higher, and DFT didn't calculate them, so one may still be lower. The nearest is in space group P-3m1, and is estimated to lie about 10 meV per atom higher.", "No moments survive from a start with parallel spins.", "The band gap is indirect, from Γ to the zone-boundary point k = (0, 0, 1). The least direct gap lies at the zone-boundary point k = (0, 0, 1). Here k is in the reciprocal axes of the conventional cell."]}, "run_times": {"relaxation_and_ground_state": ["The learned potential PET-MAD, first guess at the structure, which DFT may not use (30 atoms): 15 s on 4 vCPUs (AMD EPYC).", "r²SCAN single point, 2 runs (30 atoms): 20 s (16 k-points) and 34 s (24 k-points, spin-polarised) on 4 vCPUs (AMD EPYC).", "r²SCAN single point (30 atoms, 120 k-points): 13 s on 16 vCPUs (AMD EPYC).", "r²SCAN relaxation (30 atoms, 24 k-points, 7 steps): 15 s on 16 vCPUs (AMD EPYC).", "r²SCAN single point with band energies, 2 runs (30 atoms, 24 k-points): 14 s (bands at 27 k-points) and 22 s (bands at 63 k-points) on 16 vCPUs (AMD EPYC).", "r²SCAN+SOC single point with band energies (30 atoms, 16 k-points, bands at 10 k-points): 22 s on 16 vCPUs (AMD EPYC).", "Together these used 28 vCPU-minutes."]}}